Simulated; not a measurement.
{"formula": "BaYb2CoO5", "space_group": "Pnma", "property": "refractive index and optical absorption", "method": {"name": "r²SCAN+U by independent particles, moved to HSE06's gap, without excitons, local fields, phonons or spin–orbit coupling", "program": "dft", "known_error": "We have no test on compounds of ytterbium, and in our tests on 54 other crystals with direct gaps over 1.2 eV, it missed the refractive index measured below the gap by 3% on average."}, "notes": ["Spin–orbit coupling, which is left out, splits a partly filled f shell, and may change the gap and this spectrum markedly.", "HSE06 can hold up moments and open a false gap in a compound that is really a metal, as many with one d electron or a mixed valence are.", "The onsets share the error of HSE06's gap. In our tests on 44 magnetic insulators of 3d metals, HSE06 missed the measured gap, mostly an edge of absorption, by 0.7 eV on average, and was usually too wide.", "Coordinates of k are in the reciprocal axes of the conventional cell.", "The remaining notes are on the crystal's structure and ground state.", "r²SCAN binds trivalent Yb too weakly, by about 0.6 eV for each Yb atom beyond its usual error, and divalent YbCl₂ by 0.4, in our tests against measurement. It also puts Yb's filled 4f levels too high, which narrows the gap of a compound of divalent Yb or closes it.", "Beside the open 4f shell of trivalent Ce, Eu or Yb, the gap in r²SCAN+U usually opens at the 4f levels, and was 4 to 8 times too narrow in our tests on five oxides.", "r²SCAN+U can choose the wrong magnetic order, or give one to a crystal that really has none."], "caution": "Some of these results are doubtful; see the notes after them.", "structure": {"cell": {"a": 12.169, "b": 5.638, "c": 7.015}, "sites": [["Ba", "4c", 0.0996, 0.25, 0.0711], ["Yb", "4c", 0.2104, 0.25, 0.6186], ["Yb", "4c", 0.4266, 0.25, 0.8963], ["Co", "4c", 0.3456, 0.25, 0.2982], ["O", "4c", 0.3971, 0.25, 0.5758], ["O", "8d", 0.0662, 0.5015, 0.666], ["O", "8d", 0.2257, 0.5009, 0.3627]], "relaxed_in": "r²SCAN+U (U = 2.3 eV on Co)", "starting_structure": "a measured one from the Crystallography Open Database"}, "values": {"refractive_index_at_long_wavelengths": 2.04, "electronic_permittivity": 4.17, "refractive_index_at_589_nm": 2.11, "refractive_index_at_589_nm_by_polarisation": {"along a": 2.16, "along b": 2.14, "along c": 2.03}, "birefringence_at_long_wavelengths": 0.095, "birefringence_at_589_nm": 0.128, "abbe_number": 17, "onset_of_direct_absorption_at_1_per_μm_eV": 3.39, "onset_above_band_gap_eV": 0.05, "onset_of_direct_absorption_at_10_per_μm_eV": 3.48, "direct_absorption_at_589_nm_per_μm": 0, "efficiency_of_an_ideal_solar_cell_0.5_μm_thick_by_direct_absorption_percent": 1.7}, "ground_state": {"method": "r²SCAN+U", "program": "dft", "energy_above_hull_meV_per_atom": 0, "magnetic_order": "ferrimagnetic", "kind_of_order_is_decided_in_this_method": false}, "notes_on_the_results": {"notes": ["The shift to HSE06's gap, of 2.95 eV, is probably set by d or f levels. It would then be false for the other transitions, and this spectrum far from the real one.", "Every transition is moved up by 2.95 eV, which makes the least direct gap 3.39 eV, as in HSE06. The band gap in HSE06 is 3.34 eV, and without phonons nothing is absorbed between the two.", "The transition across r²SCAN+U's least direct gap, at the zone-boundary point k = (0, 0.5, 0), is forbidden or nearly so: its Kane energy 2|p|²/m is under 0.01 eV. No transition at that point up to 3.0 eV higher has a mean Kane energy of 1 eV. But absorption is strong just above that gap, so the transition across the least direct gap doesn't describe the edge.", "The polarisations' onsets lie close together: their spread, from where one reaches 1 per μm to where all do, is 0.02 eV.", "Up to 10 eV, the mean ε₂, smoothed by 0.1 eV, has peaks of 3.8 at 3.8 eV and 0.69 at 4.8 eV.", "The shift exceeds the gap that it corrects, so the strength of the absorption near the edge is uncertain. Where that absorption is strong, the index is uncertain too, even at long wavelengths. In a magnet one shift for all transitions is crude, and those within an ion's own shell, which colour many such crystals, are missing. r²SCAN+U misplaces the f levels of Yb, so the transitions from or to them are unreliable.", "The remaining notes are on the crystal's structure and ground state.", "Learned potentials relaxed some other structures of this formula and put them higher, and DFT didn't calculate them, so one may still be lower.", "The magnetic order is undecided, since the lowest states are too close to rank with confidence.", "The ground state's band edges weren't searched for again with spin–orbit coupling, so its gap with that may be too wide."]}, "run_times": {"this_property": ["HSE06 single point with band energies, 2 runs (36 atoms, 18 k-points, bands at 7 k-points, spin-polarised): 26 to 48 min each on 32 vCPUs.", "PBEsol+U single point (36 atoms, 6 k-points, spin-polarised): 3.2 min on 4 vCPUs (Intel Xeon Platinum 8259CL).", "PBEsol+U single point (36 atoms, 6 k-points, spin-polarised): 3.9 min on 16 vCPUs (AMD EPYC).", "PBEsol+U search for the lowest filling of the orbitals (36 atoms, 6 k-points, spin-polarised, light settings): 24 min on 4 vCPUs (Intel Xeon 6975P-C).", "r²SCAN+U single point with independent-particle optics, with its SCF unconverged (36 atoms, 180 k-points, 185 empty bands, spin-polarised): 15 min on 16 vCPUs (AMD EPYC).", "r²SCAN+U single point with independent-particle optics, 2 runs (36 atoms, 180 k-points, spin-polarised): 9.2 min (1 k-point for the optics, 121 empty bands) and 63 min (185 empty bands, k·p interpolation between the k-points) on 16 vCPUs (AMD EPYC).", "Together these used 66 vCPU-hours."]}}